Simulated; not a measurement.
{"formula": "PuWO6", "space_group": "R-3", "property": "relaxed structure and formation energy", "method": {"name": "r²SCAN", "program": "dft", "known_error": "On compounds of Pa to Cm in our tests, with or without rVV10, it missed over 50 measured formation enthalpies by 0.07 to 0.08 eV per atom and 147 volumes by 2.2% on average."}, "notes": ["A learned potential took the relaxation's first steps, and DFT finished it. No distortion of lower symmetry was looked for, except any that an order of spins or orbitals brings, so the crystal may be unstable against one.", "The values with spin–orbit coupling rest on a further run, with no atom moved and the spins started along c. All the others leave it out. With Pa to Cm we haven't tested the coupling's effect on the formation energy against measurement, and it can differ much between functionals and between programs.", "The hull is built from a list of measured and predicted phases of these elements, in the same method. Most of those were relaxed by a learned potential and then loosely by DFT, which in a few left the potential's cell as it was.", "In our tests the cohesive energies of 22 transition metals missed by 0.4 eV per atom on average, and a compound carries its elements' errors in proportion.", "In our tests the cohesive energies of Th to Cm missed by up to 1 eV per atom.", "The density takes Pu's mass number as 244.", "Our list of phases has no other structure of this formula, so none was compared.", "A partly filled 5f shell has several states in r²SCAN, and a calculation can end in one that is up to 0.1 eV per atom above the lowest, with another gap and another ranking of the magnetic orders.", "The moments on plutonium are the spins alone, without the orbital moment, which opposes the spin and is usually as large or larger. The real moments on plutonium, and their order, may be quite different, or they may vanish.", "Plutonium has no stable isotope, so this crystal is radioactive.", "Its gap is called direct or indirect in the zone of the magnetic cell, which is twice as large as the crystal's primitive cell and folds its bands. r²SCAN puts the filled 5f levels of plutonium too high and the empty ones too low, so the real gap may be much wider than r²SCAN's, as it was by 1.5 to 2 eV in our tests of three dioxides.", "r²SCAN can choose the wrong magnetic order, or give one to a crystal that really has none."], "values": {"formation_energy_eV_per_atom": -2.334, "energy_above_hull_meV_per_atom": 168, "cohesive_energy_eV_per_atom": 5.87, "band_gap_eV": 0.7, "gap_is_direct": false, "least_direct_gap_eV": 0.81, "density_g_per_cm3": 7.5, "volume_Å3_per_atom": 14.5, "magnetic_order": "antiferromagnetic", "kind_of_order_is_decided_in_this_method": true, "net_moment_μB_per_formula_unit": 0.0, "formation_energy_with_spin_orbit_eV_per_atom": -2.386, "band_gap_with_spin_orbit_eV": 0.6, "dimensions_of_bonding": 3, "is_polar": false, "nearest_neighbours_Å": {"W–O": 1.91, "Pu–O": 2.06}, "neighbours": {"Pu": "6 O at 2.06 Å [PuO₆ octahedron]", "W": "6 O at 1.91 Å [WO₆ octahedron]", "O": "1 W at 1.91 Å and 1 Pu at 2.06 Å"}, "shortest_distances_of_other_pairs_Å": {"Pu–W": 3.87}, "lowest_mixture_of_other_formulas": [{"formula": "WO3", "space_group": "Pbcn", "share_of_atoms": 0.5, "formation_energy_eV_per_atom": -2.313, "structure_is_from": "the Materials Project"}, {"formula": "PuO2", "space_group": "Fm-3m", "share_of_atoms": 0.375, "formation_energy_eV_per_atom": -3.581, "structure_is_from": "the Materials Project"}, {"formula": "O2", "space_group": "C2/m", "share_of_atoms": 0.125, "formation_energy_eV_per_atom": -0.028, "structure_is_from": "the Materials Project"}], "energy_above_that_mixture_meV_per_atom": 168}, "structure": {"cell": {"a": 5.39, "c": 13.83}, "sites": [["Pu", "3a", 0, 0, 0], ["W", "3b", 0, 0, 0.5], ["O", "18f", 0.0119, 0.4259, 0.2463]], "relaxed_in": "r²SCAN", "before_relaxation": {"source": "a calculated one from the Alexandria database", "space_group": "R-3", "cell": {"a": 5.61, "c": 13.865}, "sites": [["Pu", "3a", 0, 0, 0], ["W", "3b", 0, 0, 0.5], ["O", "18f", 0.0107, 0.4655, 0.2474]]}}, "notes_on_the_results": {"notes": ["Through its 6 O, Pu shares corners with 6 W. Through its 6 O, W shares corners with 6 Pu.", "The formation energy is relative to distorted δ-Pu (not its usual form, antiferromagnetic in r²SCAN, unlike the real metal), bcc W and O₂ molecules.", "A distortion to a lower symmetry strains the crystal by up to 1.7% and shifts atoms by up to 0.10 Å, which is averaged out in the structure that is given. Before that averaging, Pu has 6 O (2 at 1.94, 2 at 2.11 and 2 at 2.12 Å).", "Spin–orbit coupling changes the gap by at most a third, and on average narrows the direct gaps by under a third of the least one, so the bands are taken not to be inverted by it."]}, "run_times": {"relaxation_and_ground_state": ["The learned potential PET-OMat, first guess at the structure, which DFT may not use (8 atoms): 9 s on 4 vCPUs (Intel Xeon).", "r²SCAN single point, 12 runs: from 7 s (8 atoms, 196 k-points, light settings) to 67 s (8 atoms, 144 k-points, spin-polarised, light settings) on 4 vCPUs (Intel Xeon), summing to 6.8 min.", "r²SCAN single point, 25 runs (spin-polarised): from 10 s (16 atoms, 72 k-points, light settings) to 87 s (16 atoms, 400 k-points) on 16 vCPUs, summing to 14 min.", "r²SCAN relaxation, 6 runs (spin-polarised): from 24 s (16 atoms, 196 k-points, 2 steps) to 85 s (16 atoms, 98 k-points, 5 steps) on 16 vCPUs (Intel Xeon), summing to 5.0 min.", "r²SCAN relaxation, unconverged (8 atoms, 210 k-points, spin-polarised, 30 steps): 6.5 min on 16 vCPUs (Intel Xeon).", "r²SCAN single point with band energies, 3 runs (16 atoms, spin-polarised): from 22 s (60 k-points, bands at 14 k-points) to 71 s (196 k-points, bands at 286 k-points) on 16 vCPUs (Intel Xeon), summing to 2.4 min.", "r²SCAN+SOC single point with band energies, 2 runs (16 atoms, 60 k-points): 8.4 min (bands at 14 k-points) and 27 min (with a search for the band edges over many further k-points) on 16 vCPUs (Intel Xeon).", "Together these used 17 vCPU-hours."]}}